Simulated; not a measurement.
{"material": "amorphous SiO₂/largely crystalline HfO₂ with an oxide layer of 75% Ac and 25% Y", "family": "dipole layers between amorphous silica and largely crystalline hafnia", "design": {"dopant": "Y", "codopant": "Ac", "share": 75}, "added_cations_1e14_per_cm2": {"Ac": 5.44, "Y": 1.81}, "method": "Learned potentials made this structure. NEP89 quenched the two films, and PET-MAD relaxed them, and then, with every mass set to 25 u, melted the middle of the stack at 5000 K, held it at 3200 K for 4.5 ps, cooled it to 1400 K in 9 ps and then to 100 K, and relaxed it. r²SCAN at 500 eV (PAW, Γ point, dipole correction) then relaxed it for up to 12 steps, towards 0.12 eV/Å. Atoms tagged 0 stayed where the potentials put them, and those tagged 2 moved as one body. The undoped stacks' and crystalline oxides' values were calculated beforehand in the DFT code, with the same PAW files. A threshold shift is the vacuum step of a blank, which is the same stack with a layer of HfO₂, less this stack's.", "check_against_measurements": "This method missed its check: for six elements, differences between mean shifts were 0.32 V off, where 0.25 was allowed and predicting no change gives 0.44. That supports a large change's direction, and not its size. The other quantities are unchecked. No measured shift was compared for Ac. Measured with Y alone, in other stacks: −0.14 V for 0.1 nm of its oxide, and −0.22 V for 0.7 nm (Zheng et al., IEEE Transactions on Electron Devices, 2022).", "limits": "There is no silicon channel, gate metal or fixed charge, and the layer was put at the interface by hand. The potentials have no explicit long-range electrostatics. PET-MAD's energies favour large dipoles more than r²SCAN's do, so it probably exaggerates differences between layers. The slab's free faces can set its gap. The melt's height is fixed by an assumed volume for each oxide, which the added thickness mostly repeats.", "note": "This is one small glass. Its step scatters from glass to glass by 0.6 to 1.2 V, depending on the layer, so only the mean of many is a prediction. A state's shares are as the DFT code divides it among the atoms, and another division would give other shares.", "zero_of_the_shifts": "The blank only adds HfO₂ to HfO₂, which should shift nothing, yet its vacuum step lies 0.26 ± 0.05 V from that of the stack with no layer, for an unknown cause. So the zero of these shifts is unsure by about that much, and those from the blank were mostly more negative than the measured ones.", "threshold_shift_of_all_cells_V": {"mean": -0.555, "standard_error": 0.07, "cells": 128, "mean_from_the_stack_with_no_layer": -0.291}, "r2SCAN": {"vacuum_step_hafnia_less_silica_eV": -1.455, "slab_gap_eV": 3.502, "highest_filled_state_shares": {"Si": 0.03, "O": 0.94, "Hf": 0.0, "Ac": 0.01, "Y": 0.02}, "lowest_empty_state_shares": {"Si": 0.0, "O": 0.46, "Hf": 0.54, "Ac": 0.0, "Y": 0.0}, "threshold_shift_V": -0.085, "largest_force_left_eV_per_angstrom": 0.084, "dopants": {"Ac": {"effective_coordination_number": 6.01, "oxygen_bond_angstrom": 2.558, "share_of_its_oxygens_on_Si": 0.52, "share_of_its_oxygens_on_Hf": 0.59}, "Y": {"effective_coordination_number": 5.86, "oxygen_bond_angstrom": 2.281, "share_of_its_oxygens_on_Si": 0.71, "share_of_its_oxygens_on_Hf": 0.29}}, "Si_O_Si_bridges": 40, "oxygens_on_one_Si": 16, "O_O_bonds": 0}, "structure_from_the_learned_potentials": {"cell_angstrom": [10.5, 10.5, 30.0], "elements": "Si O Si O O O O Si Si Si O Si Si O O O O O Si O O O Si Si O O Si O O Si Si O Si O O O O O Si O O Si O O O O O Si Si O O O O Si Si O O O O O O Si Si O O O O Si O Si O O O Hf Hf O Hf Hf O Hf Hf O O O O O O O O O Hf Hf Hf O O O O O O O Hf Hf Hf Hf O O O O Hf O O O Hf O O Hf O O O O O Hf O O O O O Hf O O O O Hf O Hf Hf Hf Hf O O O O O Hf Ac O Ac O O O O O Ac O O O Y O Ac Ac Ac Y O O", "tags": "11111001000011011001110101010110000100111000010100101100000111001011101122211121121121111122211112121112121211111212221211212212111211111211122111111111111111111111", "positions_angstrom": [[6.576, 6.272, 9.816], [2.393, 4.566, 12.812], [4.403, 2.891, 11.072], [9.411, 0.303, 13.075], [6.882, 0.327, 9.135], [4.228, 0.771, 6.067], [3.615, 0.023, 8.422], [0.032, 5.218, 9.685], [8.544, 1.323, 6.183], [1.654, 8.799, 6.687], [7.317, 7.693, 6.164], [6.32, 3.353, 6.219], [7.223, 4.375, 15.878], [7.524, 2.404, 10.053], [10.498, 6.438, 8.608], [6.752, 4.774, 10.467], [9.22, 4.266, 9.649], [3.289, 8.769, 6.518], [4.272, 9.977, 7.037], [7.516, 7.066, 10.887], [0.65, 2.378, 12.311], [2.748, 7.9, 15.674], [1.027, 1.058, 5.898], [6.334, 1.825, 9.104], [3.034, 5.487, 8.084], [4.993, 1.89, 9.973], [7.544, 6.204, 6.807], [10.216, 5.992, 11.141], [8.376, 9.32, 8.047], [8.968, 6.97, 11.741], [8.064, 3.754, 10.632], [3.107, 3.1, 7.193], [0.102, 6.146, 7.029], [7.594, 2.522, 5.634], [7.888, 10.376, 5.767], [8.291, 3.642, 12.222], [9.104, 5.886, 6.5], [1.35, 9.315, 8.229], [1.755, 1.331, 11.71], [9.329, 0.076, 10.332], [3.204, 2.137, 11.837], [2.081, 4.222, 7.728], [1.308, 1.248, 7.504], [0.946, 4.78, 6.721], [2.177, 1.953, 5.12], [1.856, 0.181, 12.823], [8.712, 1.345, 7.827], [2.971, 6.02, 12.353], [7.343, 9.203, 6.767], [6.665, 4.953, 6.227], [0.416, 9.053, 20.604], [1.139, 9.95, 5.64], [2.104, 6.976, 13.365], [3.635, 5.661, 9.624], [8.544, 0.18, 8.951], [5.803, 9.532, 7.159], [6.145, 2.661, 7.698], [0.892, 7.412, 6.379], [7.179, 6.339, 8.386], [7.123, 5.85, 16.591], [1.23, 4.174, 9.213], [8.818, 9.988, 11.811], [2.012, 0.276, 8.615], [4.918, 3.121, 5.382], [2.647, 6.322, 10.75], [10.025, 1.533, 5.538], [1.7, 0.834, 10.114], [2.215, 6.546, 14.953], [3.996, 4.2, 10.213], [3.613, 2.255, 5.893], [5.003, 6.571, 9.678], [8.545, 6.238, 13.104], [2.019, 9.718, 23.031], [9.025, 8.047, 24.161], [0.286, 5.61, 22.553], [0.301, 6.36, 20.535], [9.028, 2.736, 21.944], [8.587, 2.351, 17.227], [9.035, 4.621, 23.058], [4.027, 3.553, 19.181], [5.4, 8.076, 20.411], [7.276, 6.802, 24.289], [5.28, 2.114, 20.014], [7.13, 1.154, 21.758], [5.524, 1.655, 23.735], [10.499, 1.743, 17.976], [8.776, 3.918, 15.569], [6.745, 3.155, 16.836], [2.194, 2.108, 19.939], [2.299, 0.537, 16.041], [3.766, 0.319, 23.568], [7.268, 0.319, 23.58], [5.523, 8.055, 24.155], [1.726, 7.582, 18.336], [3.776, 3.786, 21.321], [7.268, 0.801, 17.851], [1.877, 10.491, 18.688], [3.778, 9.241, 24.871], [8.944, 1.74, 20.078], [9.026, 1.651, 23.751], [2.04, 9.239, 16.992], [1.878, 2.047, 17.305], [3.715, 0.504, 19.759], [3.786, 5.614, 22.551], [3.743, 6.473, 20.596], [2.025, 1.655, 23.733], [5.948, 7.349, 18.669], [2.014, 7.148, 22.354], [0.18, 0.544, 19.785], [3.727, 1.15, 21.747], [0.366, 1.181, 21.728], [8.918, 7.11, 18.506], [1.999, 2.72, 21.944], [5.536, 4.627, 23.048], [6.382, 9.309, 16.016], [0.265, 0.317, 23.578], [5.516, 7.147, 22.349], [3.776, 6.8, 24.292], [3.424, 5.511, 15.327], [0.271, 9.237, 24.88], [6.22, 4.351, 14.619], [7.364, 0.31, 19.902], [7.265, 9.24, 24.88], [9.089, 9.83, 19.151], [2.035, 4.625, 23.05], [0.276, 6.796, 24.298], [7.284, 3.683, 21.526], [7.291, 5.611, 22.551], [0.266, 3.708, 21.492], [7.351, 8.909, 20.748], [1.323, 2.808, 15.472], [5.525, 9.72, 23.019], [5.41, 0.421, 16.816], [3.527, 9.075, 20.499], [7.295, 5.579, 18.719], [9.145, 7.903, 20.372], [5.561, 2.72, 21.98], [2.022, 8.05, 24.16], [2.422, 3.98, 17.964], [5.474, 4.722, 18.748], [4.083, 9.479, 17.346], [9.029, 7.144, 22.353], [9.019, 9.714, 23.034], [2.006, 7.708, 20.353], [8.624, 9.163, 16.801], [3.954, 1.76, 17.917], [7.22, 1.461, 13.553], [0.276, 9.352, 16.001], [7.472, 6.239, 20.612], [5.392, 3.216, 12.333], [5.528, 10.068, 19.474], [8.784, 4.233, 18.346], [10.466, 4.315, 13.562], [8.87, 1.137, 15.662], [9.454, 8.48, 11.842], [0.789, 5.988, 15.489], [6.493, 5.278, 12.723], [4.559, 6.142, 12.632], [5.01, 7.307, 16.475], [0.39, 5.476, 17.876], [3.712, 3.234, 14.376], [0.577, 0.615, 14.48], [7.24, 10.19, 12.042], [5.254, 1.315, 15.097]]}, "structure_after_r2SCAN": {"cell_angstrom": [10.5, 10.5, 30.0], "elements": "Si O Si O O O O Si Si Si O Si Si O O O O O Si O O O Si Si O O Si O O Si Si O Si O O O O O Si O O Si O O O O O Si Si O O O O Si Si O O O O O O Si Si O O O O Si O Si O O O Hf Hf O Hf Hf O Hf Hf O O O O O O O O O Hf Hf Hf O O O O O O O Hf Hf Hf Hf O O O O Hf O O O Hf O O Hf O O O O O Hf O O O O O Hf O O O O Hf O Hf Hf Hf Hf O O O O O Hf Ac O Ac O O O O O Ac O O O Y O Ac Ac Ac Y O O", "tags": "11111001000011011001110101010110000100111000010100101100000111001011101122211121121121111122211112121112121211111212221211212212111211111211122111111111111111111111", "positions_angstrom": [[6.539, 6.282, 9.79], [2.365, 4.722, 12.733], [4.392, 2.963, 11.058], [9.435, 0.2, 13.054], [6.877, 0.335, 9.136], [4.228, 0.771, 6.067], [3.615, 0.023, 8.422], [0.01, 5.194, 9.657], [8.544, 1.323, 6.183], [1.654, 8.799, 6.687], [7.317, 7.693, 6.164], [6.32, 3.353, 6.219], [7.183, 4.705, 15.782], [7.517, 2.392, 10.087], [10.498, 6.438, 8.608], [6.699, 4.761, 10.373], [9.178, 4.271, 9.558], [3.289, 8.769, 6.518], [4.272, 9.977, 7.037], [7.488, 7.031, 10.885], [0.647, 2.393, 12.336], [2.764, 8.298, 15.407], [1.027, 1.058, 5.898], [6.33, 1.834, 9.116], [3.034, 5.487, 8.084], [4.983, 1.936, 9.972], [7.544, 6.204, 6.807], [10.18, 5.938, 11.117], [8.376, 9.32, 8.047], [8.971, 6.976, 11.693], [8.038, 3.788, 10.58], [3.107, 3.1, 7.193], [0.102, 6.146, 7.029], [7.594, 2.522, 5.634], [7.888, 10.376, 5.767], [8.278, 3.757, 12.167], [9.104, 5.886, 6.5], [1.35, 9.315, 8.229], [1.767, 1.379, 11.679], [9.378, 0.106, 10.296], [3.18, 2.233, 11.812], [2.081, 4.222, 7.728], [1.308, 1.248, 7.504], [0.946, 4.78, 6.721], [2.177, 1.953, 5.12], [1.863, 0.194, 12.741], [8.712, 1.345, 7.827], [2.954, 6.158, 12.249], [7.343, 9.203, 6.767], [6.665, 4.953, 6.227], [0.517, 9.434, 20.405], [1.139, 9.95, 5.64], [2.096, 7.185, 13.18], [3.627, 5.711, 9.596], [8.544, 0.18, 8.951], [5.803, 9.532, 7.159], [6.145, 2.661, 7.698], [0.892, 7.412, 6.379], [7.179, 6.339, 8.386], [7.215, 6.217, 16.427], [1.213, 4.156, 9.196], [8.881, 9.938, 11.753], [2.012, 0.276, 8.615], [4.918, 3.121, 5.382], [2.609, 6.412, 10.648], [10.025, 1.533, 5.538], [1.708, 0.89, 10.082], [2.2, 6.901, 14.794], [3.974, 4.255, 10.189], [3.613, 2.255, 5.893], [4.987, 6.622, 9.62], [8.538, 6.358, 13.104], [2.131, 10.128, 22.816], [9.137, 8.456, 23.946], [0.398, 6.02, 22.338], [0.418, 6.748, 20.336], [9.139, 3.133, 21.729], [8.666, 2.697, 16.986], [9.147, 5.03, 22.843], [4.172, 3.906, 18.962], [5.512, 8.462, 20.158], [7.388, 7.211, 24.074], [5.426, 2.481, 19.818], [7.233, 1.561, 21.56], [5.635, 2.064, 23.52], [10.538, 2.08, 17.811], [8.684, 4.185, 15.371], [6.772, 3.535, 16.826], [2.306, 2.497, 19.745], [2.384, 0.938, 15.85], [3.878, 0.729, 23.353], [7.379, 0.728, 23.365], [5.635, 8.465, 23.94], [1.876, 7.964, 18.141], [3.891, 4.182, 21.107], [7.373, 1.14, 17.646], [1.96, 10.888, 18.494], [3.89, 9.651, 24.656], [9.03, 2.109, 19.903], [9.138, 2.06, 23.536], [2.145, 9.607, 16.788], [1.929, 2.383, 17.177], [3.806, 0.884, 19.565], [3.898, 6.023, 22.336], [3.85, 6.873, 20.4], [2.137, 2.064, 23.518], [6.086, 7.76, 18.429], [2.126, 7.557, 22.139], [0.239, 0.894, 19.582], [3.842, 1.548, 21.541], [0.472, 1.574, 21.517], [9.03, 7.476, 18.318], [2.111, 3.121, 21.724], [5.648, 5.037, 22.833], [6.471, 9.696, 15.744], [0.377, 0.726, 23.363], [5.628, 7.556, 22.134], [3.887, 7.209, 24.077], [3.401, 5.883, 15.225], [0.383, 9.646, 24.665], [6.074, 4.751, 14.623], [7.439, 0.702, 19.692], [7.377, 9.649, 24.665], [9.159, 10.185, 18.973], [2.147, 5.034, 22.835], [0.388, 7.205, 24.083], [7.4, 4.091, 21.316], [7.403, 6.021, 22.336], [0.379, 4.104, 21.288], [7.428, 9.313, 20.567], [1.26, 3.201, 15.431], [5.637, 10.129, 22.804], [5.511, 0.738, 16.661], [3.622, 9.472, 20.296], [7.411, 5.952, 18.515], [9.224, 8.298, 20.159], [5.678, 3.124, 21.767], [2.134, 8.46, 23.945], [2.561, 4.305, 17.78], [5.571, 5.152, 18.635], [4.172, 9.796, 17.127], [9.14, 7.553, 22.138], [9.131, 10.124, 22.819], [2.119, 8.111, 20.139], [8.689, 9.429, 16.582], [4.056, 2.084, 17.741], [7.225, 1.464, 13.383], [0.357, 9.715, 15.886], [7.583, 6.656, 20.41], [5.392, 3.318, 12.3], [5.61, 10.445, 19.245], [8.896, 4.606, 18.147], [10.477, 4.511, 13.538], [8.929, 1.459, 15.442], [9.543, 8.449, 11.663], [0.77, 6.38, 15.354], [6.491, 5.371, 12.644], [4.552, 6.235, 12.496], [5.062, 7.638, 16.186], [0.521, 5.821, 17.742], [3.741, 3.518, 14.353], [0.598, 0.888, 14.325], [7.3, 10.091, 11.939], [5.349, 1.676, 14.983]]}, "run_times": ["melt and quench of 2 cells with the learned potential PET-MAD, 64 runs (164 atoms): 2,298 to 8,428 s each on 4 vCPUs (AMD EPYC, Intel Xeon).", "r²SCAN relaxation, 128 runs (164 atoms): 363 to 3,059 s each on 16 vCPUs (AMD EPYC, Intel Xeon).", "HSE06 single point, 4 runs (164 atoms): 1,008 to 1,417 s each on 16 vCPUs (AMD EPYC, Intel Xeon)."]}